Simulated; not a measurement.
{"formula": "Rb8O3Cl2", "space_group": "C2/m", "property": "orbital make-up of the electronic states", "method": {"name": "r²SCAN+rVV10, with Löwdin's projections of the states", "program": "our DFT code", "known_error": "In our tests on 61 crystals, our DFT code and VASP agreed within 0.05 eV on a centre and 1 point on a share nine times in ten, but another choice of orbitals often changes a share by 10 to 60% of itself, and typically moves a centre by 0.1 eV, or by 0.3 for an early metal's d and 0.7 for a metal's p."}, "notes": ["Our DFT code projects the states on free atoms' orbitals, made orthogonal by Löwdin's method, and our own script averages over energy, so counts and shares are approximate.", "A shell's centre is the mean energy of the middle 80% of its filled states, over all its element's atoms, and its marks are the means around their 10% and 90% points. Its count includes its share of the bonds, so a formally empty shell has one too.", "What a shell has below the lowest energy that is counted, as in the 2s bands of N, O and F, is left out, so its count can be short.", "Energies are from the valence-band top, and states are counted down to −12 eV, or −17 for Rb 4p. A shell may have gaps between its marks, so its centre is a mean and needn't be a level. Weight in a distant band can pull a mark far out, and the centre too.", "The shares of the highest filled and the lowest empty state are means over any states that are degenerate with them. Those within 0.3 eV can differ, since a flatter band nearby can outweigh that state.", "These states are calculated without spin–orbit coupling, which would split Rb 4p."], "caution": "Some of these results are doubtful; see the notes after them.", "values": {"filled_shells": {"Rb 4p": {"electrons_per_atom": 6.0, "centre_eV": -11.1, "lower_mark_eV": -11.6, "upper_mark_eV": -10.7}, "O 2p": {"electrons_per_atom": 5.4, "centre_eV": -0.27, "lower_mark_eV": -0.5, "upper_mark_eV": -0.1}, "Cl 3p": {"electrons_per_atom": 5.8, "centre_eV": -3.97, "lower_mark_eV": -4.0, "upper_mark_eV": -3.9}}, "shares_within_0.3_eV_of_the_valence_band_top_percent": {"O 2p": 91, "the rest": 9}, "shares_within_0.3_eV_of_the_conduction_band_bottom_percent": {"O 2p": 4, "Cl 3p": 1, "the rest": 96}, "shares_of_the_highest_filled_state_percent": {"O 2p": 93, "the rest": 7}, "shares_of_the_lowest_empty_state_percent": {"the rest": 100}}, "structure": {"cell": {"a": 15.412, "b": 8.385, "c": 7.13, "beta": 109.17}, "sites": [["Rb", "4i", 0.095, 0, 0.4048], ["Rb", "4i", 0.3862, 0, 0.5108], ["Rb", "8j", 0.1011, 0.217, 0.8873], ["O", "2a", 0, 0, 0], ["O", "4h", 0, 0.2599, 0.5], ["Cl", "4i", 0.2747, 0, 0.8369]], "relaxed_in": "r²SCAN+rVV10", "starting_structure": "a calculated one from the Alexandria database"}, "ground_state": {"method": "r²SCAN+rVV10", "program": "our DFT code", "energy_above_hull_meV_per_atom": 44, "magnetic_order": "none"}, "notes_on_the_results": {"notes": ["The highest energy at which Rb 4p holds most of the states is −10.63 eV, and the next band begins 6.50 eV above that.", "The rest of the states lies in shells that aren't named, such as most elements' outer s, or in no orbital, as between the atoms. At the conduction-band bottom it is so large that the named shells are a poor description. Most metals' empty p shells aren't projected on, so their neighbours' counts and shares take in part of that weight.", "The remaining notes are on the crystal's structure and ground state.", "At its size, the gap in r²SCAN+rVV10 is typically 20 to 40% too narrow, by our tests, and can be under half the real one."]}, "run_times": {"this_property": ["Our DFT code, r²SCAN+rVV10 single point with density of states (13 atoms, 80 k-points, 576-point k-mesh for the density of states): 65 s on 16 vCPUs (Intel Xeon)."]}}